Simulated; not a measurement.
{"step": "cyclo[C(CH(CH2)(CH3))CHCHC(CH3)CHCH]* → cyclo[C(C(CH2)(CH3))CHCHC(CH3)CHCH]* + H*", "face": "Ru(10-15)", "about": "Part of a network of reactions for the thermal atomic layer deposition of Ru on itself. The slab was cut from the crystal at rev-vdW-DF2's lattice (a = 2.711, c = 4.276 Å), and is 7.2 Å thick, with its lowest 50% of atoms held. It has narrow (0001) terraces, between steps of both close-packed sorts. In rev-vdW-DF2's tests of this slab with Cl, CO and an adatom, a finer k-mesh than the energies' moved an energy of adsorption by up to 0.01 eV (0.6%), a wider cell (where the site was the same) by 0.01 eV (0.6%), and more held layers by 0.13 eV (7.0%), where the percentages are of those energies' mean size.", "method": "Plane-wave PAW DFT in our DFT code. rev-vdW-DF2 made the structures and vibrations, from starts that learned potentials proposed, and r²SCAN+rVV10, optB88-vdW and RPBE are single points on those structures. optB88-vdW is close kin to rev-vdW-DF2, so their agreement shows little, and RPBE has no dispersion, so it binds large fragments too weakly. A star marks what is adsorbed. Each fragment is alone in its cell on a clean face, where a film that grows is crowded and rough. Energies are electronic, with no zero-point energy unless they say so. The slab is Ru100, with its lowest 50 atoms held, in a cell of 1.69 nm² by 25 Å, with a dipole correction. Its k-mesh is 2×2 shifted for structures and 2×2 shifted for energies, which are extrapolated from a Gaussian smearing of 0.2 eV. Each energy had a search for lower electronic states. rev-vdW-DF2's also tested for a magnet, and the other methods have spin only where it found one. Wavenumbers are with the slab held still, so by the reduced mass the stretch of a bond to one of its atoms is too low, by up to about half where that atom is much the lighter. Reactants and products are each at their lowest found, and apart, from runs that aren't among those timed here. Atoms count as bonded within 1.22 times the sum of their covalent radii plus 0.1 Å, and hollows of different stacking aren't told apart.", "search": "The learned potential PET-MAD began 18 scans and 40 guesses with the bonds half made, and refined the lowest, which it also tried at 24 other places. Another learned potential climbed from 32 copies of the lowest tops. DFT tried 3 of the lowest paths, and a lower one may exist. Moves between sites and conformers are taken to be faster than the step. One calculator jumped between all these structures, which is the likely cause of any warning on its trajectory's energy.", "known_errors": ["Against 15 barriers of small molecules on Ru, Rh, Ir and NiAl, derived from measurements (three are those of functionals that match molecular beams, one of them RPBE), the mean absolute error was 0.41 eV (46% of the mean size) in rev-vdW-DF2, 0.50 (55%) in r²SCAN+rVV10, 0.35 (39%) in optB88-vdW and 0.16 (18%) in RPBE. On average rev-vdW-DF2 put the 7 from the gas 0.56 eV (77%) too low, the 5 splittings on the surface 0.29 eV (31%) too low and the 3 recombinations 0.28 eV (22%) too high. In rev-vdW-DF2, 29 differences between them of over 0.2 eV (0.87 on average) were 58% off, and 86% had the right sign. So rev-vdW-DF2 missed our pass mark (0.2 eV and 25%, with differences under 50% off and 85% right in sign). RPBE met it. Trends between faces are barely tested. No measured case had a halogen, a precursor or a large ligand, or was on Mo or a silicide.", "A random 162 steps were searched again on PET-MAD alone, about three times as hard and from another seed. In rev-vdW-DF2 its top was over 0.1 eV lower (about 14% of a typical barrier) in 24, and that much higher in 11. Only 10 of the lower ones were converged saddles that lead to the products, and those were at most 0.5 eV lower.", "As a test of the program alone, VASP made r²SCAN+rVV10 single points on the same structures for 1099 steps of smaller fragments without spin. Its barriers differed from our DFT code's by a mean 0.004 eV (0.6% of their mean size), and by at most 0.03."], "outcome": "The top is a saddle that was converged on DFT's forces, with a negative curvature along its mode. DFT relaxations from its two sides gave the structures before and after it. Those could stop at 0.05 eV/Å, so either may be a shelf and no true minimum.", "top_above_the_reactants_eV": {"rev-vdW-DF2": 0.33, "r²SCAN+rVV10": 0.36, "optB88-vdW": 0.44, "RPBE": 0.65, "range": "0.32 eV, 72% of their mean size (0.11 eV without RPBE)"}, "reaction_energy_eV": {"rev-vdW-DF2": -0.66, "r²SCAN+rVV10": -0.75, "optB88-vdW": -0.61, "RPBE": -0.44, "range": "0.31 eV, 50% of their mean size (0.14 eV without RPBE)", "signs": "agree"}, "rates": {"about": "By transition-state theory, at kT/h over the highest in free energy of the top and the two sides, with no tunnelling, diffusion or count of equivalent paths. Where two fragments meet, a constant is per site, and is to be multiplied by both coverages. The adsorbate's atoms vibrate harmonically on a rigid slab, with imaginary modes and those under 50 cm⁻¹ raised to that, which understates the entropy of what is loosely bound.", "°C": [200, 300, 400], "forward": {"rev-vdW-DF2_zero_point_change_to_the_top_eV": -0.15, "rev-vdW-DF2_prefactor_over_the_top_at_300_°C_per_s": "2.4e+12", "log10_rate_constant_per_s": {"rev-vdW-DF2": [10.4, 10.8, 11.1], "r²SCAN+rVV10": [10.0, 10.5, 10.8], "optB88-vdW": [9.2, 9.8, 10.3], "RPBE": [7.0, 8.0, 8.7], "range": [3.4, 2.8, 2.4], "range_without_RPBE": [1.2, 1.0, 0.8]}}, "backward": {"rev-vdW-DF2_zero_point_change_to_the_top_eV": -0.02, "rev-vdW-DF2_prefactor_over_the_top_at_300_°C_per_s": "3.0e+12", "log10_rate_constant_per_s": {"rev-vdW-DF2": [2.2, 4.0, 5.3], "r²SCAN+rVV10": [0.8, 2.9, 4.3], "optB88-vdW": [1.5, 3.4, 4.8], "RPBE": [1.1, 3.1, 4.5], "range": [1.4, 1.1, 1.0], "range_without_RPBE": [1.4, 1.1, 1.0]}}}, "in_rev-vdW-DF2": {"apart": {"cyclo[C(CH(CH2)(CH3))CHCHC(CH3)CHCH]*": "C to 1 Ru (×7)", "cyclo[C(C(CH2)(CH3))CHCHC(CH3)CHCH]*": "C to 1 Ru (×8)", "H*": "H to 2 Ru"}, "along_the_path": {"before": {"eV_against_the_top_on_the_structures_mesh": -0.2, "parting_C4–H5_Å": 1.11, "bonded": "C to 1 Ru (×7)"}, "top": {"eV_against_the_top_on_the_structures_mesh": 0.0, "parting_C4–H5_Å": 1.47, "bonded": "C to 1 Ru (×7); H to 1 Ru"}, "after": {"eV_against_the_top_on_the_structures_mesh": -0.57, "parting_C4–H5_Å": 2.52, "bonded": "C to 1 Ru (×8); H to 3 Ru"}}, "at_the_top": {"bonds_to_the_slab_Å": {"C1–Ru(s)": [2.15], "C4–Ru(s)": [2.32], "H5–Ru(s)": [1.7], "C10–Ru(s)": [2.16], "C11–Ru(s)": [2.23], "C13–Ru(s)": [2.26], "C15–Ru(s)": [2.22], "C20–Ru(s)": [2.27]}, "own_bonds_Å": {"C1–C4": 1.45, "C4–C6": 1.53, "C4–C10": 1.51, "C10–C11": 1.44, "C11–C13": 1.45, "C13–C15": 1.43, "C15–C16": 1.51, "C15–C20": 1.48, "C10–C22": 1.44, "C20–C22": 1.44}, "bader_charge_e": -0.49, "bader_charges_e": {"C1": -0.15, "C4": -0.04, "C6": 0.04, "C10": -0.1, "C11": -0.1, "C13": -0.11, "C15": -0.08, "C16": 0.03, "C20": -0.11, "C22": -0.12}, "work_function_eV": {"clean": 4.87, "with_it": 4.21}, "d_band_centre_of_the_bonded_atoms_when_clean_eV": -1.38, "largest_move_of_a_slab_atom_Å": 0.1, "wavenumbers_cm-1": "639i 62 76 89 169 179 205 238 243 255 290 310 328 340 374 423 446 467 519 546 567 652 655 664 721 741 758 764 827 842 889 897 935 947 969 996 1025 1049 1050 1110 1141 1184 1241 1259 1290 1322 1354 1355 1366 1409 1414 1419 1426 1435 1440 1444 1764 2891 2939 2951 2967 2979 3004 3016 3017 3022 3045 3087 3098", "structure_Å": "C1 0.00 0.00 1.84; H2 -1.07 0.16 1.73; H3 0.26 -0.94 2.34; C4 0.88 1.14 2.06; H5 1.90 1.11 1.01; C6 1.95 1.01 3.14; H7 2.39 0.00 3.13; H8 1.47 1.17 4.13; H9 2.76 1.74 3.03; C10 0.32 2.52 1.84; C11 -1.08 2.84 1.96; H12 -1.78 2.08 2.30; C13 -1.51 4.23 2.01; H14 -2.48 4.44 2.47; C15 -0.59 5.31 1.82; C16 -0.80 6.63 2.52; H17 -1.87 6.89 2.58; H18 -0.41 6.57 3.55; H19 -0.28 7.45 2.00; C20 0.79 4.97 1.43; H21 1.56 5.74 1.59; C22 1.21 3.60 1.47; H23 2.29 3.40 1.45; Ru(s) 0.92 0.24 -0.08; Ru(s) -0.46 2.60 -0.17; Ru(s) -1.68 5.03 -0.10; Ru(s) 0.82 4.85 -0.85"}}, "notes": ["Whatever has over nine atoms other than H is in a wider cell than the rest. Each energy is taken against its own cell's clean slab."], "run_times": ["a search for a fragment's poses with the learned potential PET-MAD (123 atoms): 1,153 s on 16 vCPUs (AMD EPYC).", "a search for a step's saddles with the learned potential PET-MAD (123 atoms): 835 s on 16 vCPUs (AMD EPYC).", "rev-vdW-DF2 search for a saddle and its ends in our DFT code, with the learned potential PET-MAD choosing the steps, 2 runs (123 atoms): 1,319 to 1,376 s each on 16 vCPUs (AMD EPYC, Intel Xeon).", "rev-vdW-DF2 relaxation of a slab in our DFT code (100 atoms): 60 s on 16 vCPUs (AMD EPYC).", "rev-vdW-DF2 single point on a slab in our DFT code, with a search for lower electronic states, 3 runs (100 to 123 atoms): 44 to 722 s each on 16 vCPUs (AMD EPYC).", "r²SCAN+rVV10 single point on a slab in our DFT code, with a search for lower electronic states, 2 runs (100 to 123 atoms): 226 to 583 s each on 16 vCPUs (AMD EPYC, Intel Xeon).", "optB88-vdW single point on a slab in our DFT code, with a search for lower electronic states, 2 runs (100 to 123 atoms): 54 to 83 s each on 16 vCPUs (AMD EPYC).", "RPBE single point on a slab in our DFT code, with a search for lower electronic states, 2 runs (100 to 123 atoms): 59 to 74 s each on 16 vCPUs (Intel Xeon).", "searches for saddles and their ends with a learned potential, and not DFT (123 atoms): 31 s on one shared H100.", "rev-vdW-DF2 force constants of an adsorbate by finite differences in our DFT code, 4 runs (123 atoms): 1,132 to 2,994 s each on 16 vCPUs (AMD EPYC, Intel Xeon)."]}